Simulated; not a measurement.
{"formula": "CaMnSnBr6", "space_group": "P-31c", "property": "electric field gradients and quadrupole couplings", "method": {"name": "r²SCAN+U+rVV10 (U = 1.7 eV on Mn)", "program": "dft", "known_error": "In our tests on 74 crystals, none a known magnet or with a U, 83 quadrupole couplings lay typically 10% from the measured ones, but small ones can be far off, and in four salts with nearly degenerate d orbitals Fe's Mössbauer splittings were mostly 1.6 to 3 times too large."}, "notes": ["The gradients are for atoms at rest. Vzz is the tensor's principal value of largest size. A coupling is the size of eQVzz/h, for the isotope's tabulated quadrupole moment Q (Stone, IAEA, INDC(NDS)-0833, 2021).", "Spin–orbit coupling is left out, which can move the gradients at and beside Sn. In our tests it moved some heavy elements' by next to nothing, and Bi's in Bi₂Se₃ by over half.", "The gradients are those of the magnetic state, whose order, uneven filling of the orbitals or slight distortion can give a site a gradient or an asymmetry that the structure's symmetry forbids. Where it makes a site's atoms differ, the largest is given. An NQR line leaves out the hyperfine field of that order, which would split it.", "The remaining notes are on the crystal's structure and ground state.", "In our tests on five chlorides and bromides, the gap in r²SCAN with a U was up to 1.5 eV too narrow.", "With spin–orbit coupling a gap in r²SCAN+U+rVV10 is usually too narrow, so it needn't be nearer the real one than the gap without.", "r²SCAN+U+rVV10 can choose the wrong magnetic order, or give one to a crystal that really has none."], "caution": "Some of these results are doubtful; see the notes after them.", "values": {"sites": {"Ca": {"Vzz_1e21_V_per_m2": 0.52, "asymmetry": 0.0, "isotope": "43Ca", "quadrupole_coupling_size_MHz": 0.513, "highest_NQR_line_MHz": 0.11}, "Mn": {"Vzz_1e21_V_per_m2": -0.091, "asymmetry": 0.0, "isotope": "55Mn", "quadrupole_coupling_size_MHz": 0.722, "highest_NQR_line_MHz": 0.217}, "Sn": {"Vzz_1e21_V_per_m2": 0.18, "asymmetry": 0.0}, "Br": {"Vzz_1e21_V_per_m2": 17.5, "asymmetry": 0.87, "Vzz_axis": "at 31° to its shortest bond (to Mn)", "isotope": "79Br", "quadrupole_coupling_size_MHz": 131, "highest_NQR_line_MHz": 73.1}}}, "structure": {"cell": {"a": 7.085, "c": 12.779}, "sites": [["Ca", "2c", "1/3", "2/3", 0.25], ["Mn", "2d", "2/3", "1/3", 0.25], ["Sn", "2b", 0, 0, 0], ["Br", "12i", 0.0195, 0.3609, 0.6277]], "relaxed_in": "r²SCAN+U+rVV10 (U = 1.7 eV on Mn)", "starting_structure": "a calculated one from the Alexandria database"}, "ground_state": {"method": "r²SCAN+U+rVV10", "program": "dft", "energy_above_hull_meV_per_atom": 37, "magnetic_order": "antiferromagnetic"}, "notes_on_the_results": {"notes": ["By Löwdin's projections, Br's p orbital along the axis of Vzz holds 1.73 electrons, and the two across it 1.88 each on average. These counts move charge from anions to cations, so they compare only between sites with like neighbours, and to about 0.03 electron. In our tests an imbalance of under 0.2 electron followed the gradient poorly.", "Where the asymmetry is near 1, Vzz's sign and axis say little."]}, "run_times": {"this_property": ["r²SCAN+U+rVV10 single point with electric field gradients (18 atoms, 75 k-points, spin-polarised): 80 s on 16 vCPUs (Intel Xeon).", "r²SCAN+U+rVV10 single point (18 atoms, 75 k-points, spin-polarised): 49 s on 16 vCPUs (Intel Xeon).", "Together these used 34 vCPU-minutes."]}}